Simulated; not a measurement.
{"formula": "Na2WMoO6", "space_group": "P2_1/c", "property": "effective masses", "method": {"name": "r²SCAN+U without spin–orbit coupling or phonons, as the bare bands' conductivity masses, averaged over each edge's carriers at 300 K", "program": "The DFT code and BoltzTraP2 26.3.1", "known_error": "We have no test on magnets, whose masses depend strongly on the functional and the U."}, "notes": ["A carrier's mass is the harmonic mean over directions.", "The distance to the next band is the least at one k-point, among the states within 0.1 eV of the edge.", "The masses are averaged over magnetic domains.", "Spin–orbit coupling on its heavy atoms can change the masses markedly.", "The moments are held in their order, which a real crystal may have lost at 300 K. Another order, even of nearly the same energy, can halve or double a heavy mass.", "These masses can depend strongly on the U, and with the same U two codes differed by a quarter in one of our tests. Real carriers in such a crystal may hop as small polarons, which are left out.", "The remaining notes are on the crystal's structure and ground state.", "The gap in r²SCAN+U may be too narrow, but a U on Mo or W can also open a gap in a crystal that is really a metal.", "r²SCAN+U can choose the wrong magnetic order, or give one to a crystal that really has none."], "caution": "Some of these results are doubtful; see the notes after them.", "values": {"electron_mass_mₑ": 0.59, "electron_masses_by_direction_mₑ": {"normal to the ab plane": 0.41, "along b": 0.75, "along a": 0.77}, "electron_density_of_states_mass_mₑ": 1.2, "effective_density_of_conduction_states_at_300_K_per_cm3": 3.4e+19, "distance_to_the_next_conduction_band_of_its_spin_eV": 0.33, "hole_mass_mₑ": 2.5, "hole_masses_by_direction_mₑ": {"at 3° from the normal to the ab plane": 1.7, "at 3° from a": 3.1, "along b": 3.3}, "hole_density_of_states_mass_mₑ": 3.1, "effective_density_of_valence_states_at_300_K_per_cm3": 1.4e+20, "distance_to_the_next_valence_band_of_its_spin_eV": 0.0}, "structure": {"cell": {"a": 5.427, "b": 5.502, "c": 9.403, "beta": 125.31}, "sites": [["Na", "4e", 0.2557, 0.026, 0.7498], ["W", "2a", 0, 0, 0], ["Mo", "2d", 0.5, 0, 0.5], ["O", "4e", 0.1786, 0.0113, 0.2459], ["O", "4e", 0.2447, 0.7192, 0.0345], ["O", "4e", 0.3094, 0.2053, 0.0352]], "relaxed_in": "r²SCAN+U (U = 3 eV on W and 2.7 eV on Mo)", "starting_structure": "a calculated one from the Open Quantum Materials Database"}, "ground_state": {"method": "r²SCAN+U", "program": "dft", "energy_above_hull_meV_per_atom": 28, "magnetic_order": "antiferromagnetic"}, "notes_on_the_results": {"notes": ["The real crystal may be a metal, without these band edges.", "The magnetic cell is twice as large as the crystal's primitive cell. That folds the bands, so the next band can be the same one, brought from another wavevector."]}, "run_times": {"this_property": ["r²SCAN+U single point with band energies, 5 runs (40 atoms, 90 k-points, spin-polarised): from 59 s (bands at 68 k-points) to 5.8 min (bands at 320 k-points) on 16 vCPUs, summing to 19 min.", "BoltzTraP2, band interpolation and Boltzmann transport (40 atoms, 12 bands, 595 irreducible k-points): 6 s on 4 vCPUs (AMD EPYC).", "Together these used 5.1 vCPU-hours."]}}